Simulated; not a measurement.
{"formula": "VO(S2O7)(SO4)", "space_group": "P-1", "property": "refractive index and optical absorption", "method": {"name": "r²SCAN+rVV10 by independent particles, moved to HSE06's gap, without excitons, local fields, phonons or spin–orbit coupling", "program": "dft", "known_error": "We have no test on magnets, and in our tests on 54 other crystals with direct gaps over 1.2 eV, it missed the refractive index measured below the gap by 3% on average."}, "notes": ["The onsets share the error of HSE06's gap. We have no test on such magnets, and in our tests on 44 magnetic insulators of 3d metals HSE06 missed the measured gap by 0.7 eV on average.", "Coordinates of k are in the reciprocal axes of the conventional cell.", "The remaining notes are on the crystal's structure and ground state.", "By the formula's charges, its anions' p bands have holes, which r²SCAN+rVV10 tends to spread too far. A real crystal would probably trap those, on single anions or between two, and so have a wider gap.", "r²SCAN+rVV10 can choose the wrong magnetic order, or give one to a crystal that really has none."], "caution": "Some of these results are doubtful; see the notes after them.", "values": {"refractive_index_at_long_wavelengths": 2.49, "electronic_permittivity": 6.21, "refractive_index_at_589_nm": 1.83, "refractive_index_at_589_nm_by_polarisation": {"at 23° from b": 1.41, "at 29° from c": 1.96, "at 9° from a": 2.06}, "birefringence_at_long_wavelengths": 1.392, "birefringence_at_589_nm": 0.655, "abbe_number": null, "onset_of_direct_absorption_at_1_per_μm_eV": 0.83, "onset_above_band_gap_eV": 0.01, "onset_of_direct_absorption_at_10_per_μm_eV": 0.86, "direct_absorption_at_589_nm_per_μm": 0.33, "efficiency_of_an_ideal_solar_cell_0.5_μm_thick_by_direct_absorption_percent": 22.7}, "structure": {"cell": {"a": 5.075, "b": 8.559, "c": 9.418, "alpha": 83.07, "beta": 82.68, "gamma": 87.74}, "sites": [["V", "2i", 0.2384, 0.2739, 0.194], ["S", "2i", 0.1492, 0.2106, 0.7387], ["S", "2i", 0.2258, 0.6936, 0.0361], ["S", "2i", 0.305, 0.7132, 0.6111], ["O", "2i", 0.1091, 0.2058, 0.5924], ["O", "2i", -0.017, 0.244, 0.051], ["O", "2i", 0.0465, 0.6439, 0.6956], ["O", "2i", 0.1687, 0.7737, 0.1797], ["O", "2i", 0.2308, 0.5258, 0.0691], ["O", "2i", 0.2345, 0.1002, 0.2612], ["O", "2i", 0.2779, 0.3447, 0.7747], ["O", "2i", 0.2962, 0.8817, 0.5995], ["O", "2i", 0.2525, 0.0645, 0.8092], ["O", "2i", 0.362, 0.6386, 0.483], ["O", "2i", 0.4839, 0.7595, 0.9755], ["O", "2i", 0.4948, 0.3526, 0.2824]], "relaxed_in": "r²SCAN+rVV10", "starting_structure": "a calculated one from the Alexandria database"}, "ground_state": {"method": "r²SCAN+rVV10", "program": "dft", "energy_above_hull_meV_per_atom": 50, "magnetic_order": "ferromagnetic", "kind_of_order_is_decided_in_this_method": false}, "notes_on_the_results": {"notes": ["Every transition is moved up by 0.59 eV, which makes the least direct gap 0.83 eV, as in HSE06. That is also its band gap, to within 0.02 eV.", "The transition across r²SCAN+rVV10's least direct gap, at a point near k = (0.1, 0.06, 0.46), is forbidden or nearly so: its Kane energy 2|p|²/m is under 0.01 eV. No transition at that point up to 3.0 eV higher has a mean Kane energy of 1 eV. But absorption is strong just above that gap, so the transition across the least direct gap doesn't describe the edge.", "Some polarisation reaches 1 per μm at 0.83 eV, and each has done so by 1.27 eV. But they don't all reach it at once until 2.57 eV.", "Up to 8 eV, the mean ε₂, smoothed by 0.1 eV, has peaks of 12 at 0.9 eV, 1.9 at 2.9 eV, 2.2 at 4.8 eV and 2.1 at 6.7 eV.", "Light of 589 nm lies above the direct gap, so the index there is the real part of a complex one, which we haven't tested and which can change fast with the wavelength. The mean index rises by 0.4293 from 656 to 486 nm, for an Abbe number of 2.0, which doesn't count, since the crystal absorbs at or near those wavelengths.", "Sunlight (AM1.5G) offers 53.4 mA/cm² above the band gap of 0.82 eV, of which a film 500 nm thick on a mirror, with no reflection at its front, absorbs 46.4. With only the radiative loss of a perfect absorber with that gap, a film's efficiency would be 22.7%. That is as uncertain as the absorption near the edge.", "The shift exceeds the gap that it corrects, so the strength of the absorption near the edge is uncertain. Where that absorption is strong, the index is uncertain too, even at long wavelengths. In a magnet one shift for all transitions is crude, and those within an ion's own shell, which colour many such crystals, are missing. Local fields would lower the index and the absorption most for light polarised perpendicular to its chains.", "The remaining notes are on the crystal's structure and ground state.", "The crystal's relaxation moved far from the starting structure.", "The magnetic order is undecided, since the lowest states are too close to rank with confidence.", "The gap depends on the order: in r²SCAN+rVV10 and on the same k-points, another state, with opposed spins and no net moment, has a gap that is 0.06 eV wider."]}, "run_times": {"this_property": ["HSE06 single point with band energies, 2 runs (32 atoms, 20 k-points, spin-polarised): 71 s (bands at 14 k-points) and 77 s (bands at 9 k-points) on 16 vCPUs (AMD EPYC).", "PBEsol+U single point (32 atoms, 8 k-points, spin-polarised): 13 s on 4 vCPUs (AMD EPYC).", "HSE06 single point (32 atoms, 20 k-points, spin-polarised): 43 s on 16 vCPUs (AMD EPYC).", "r²SCAN+rVV10 single point with independent-particle optics (32 atoms, 120 k-points, 204 bands, k·p interpolation between the k-points, spin-polarised): 2.1 min on 16 vCPUs (AMD EPYC).", "r²SCAN+rVV10 single point with independent-particle optics (32 atoms, 120 k-points, 1 k-point for the optics, 47 empty bands, spin-polarised): 1.8 min on 16 vCPUs (AMD EPYC).", "Together these used 1.9 vCPU-hours."]}}